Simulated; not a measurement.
{"formula": "TiBiSb", "space_group": "Fmmm", "property": "plasma frequency and Fermi velocity", "method": {"name": "r²SCAN", "program": "The DFT code and BoltzTraP2 26.3.1", "known_error": "In our tests on 28 metals, its plasma frequencies missed the measured ones by 13% in the median and were mostly too high, most of all in the magnets Fe and FeSn, at 1.7 and 2.6 times the measured."}, "notes": ["BoltzTraP2 interpolated the bands from 1728 irreducible k-points. The sums over the Fermi surface are at 300 K, without spin–orbit coupling. The plasma frequency is Drude's, unscreened. All electrons are taken to have one mean free path λ, which isn't calculated. Correlations that make electrons heavier are left out."], "structure": {"cell": {"a": 5.86, "b": 9.566, "c": 9.825}, "sites": [["Ti", "8f", 0.25, 0.25, 0.25], ["Bi", "8h", 0, 0.1568, 0], ["Sb", "8i", 0, 0, 0.3478]], "relaxed_in": "r²SCAN", "starting_structure": "a calculated one from the Open Quantum Materials Database"}, "values": {"plasma_frequency_eV": 1.87, "rms_fermi_velocity_1e5_m_per_s": 3.28, "resistivity_times_mean_free_path_1e-16_ohm_m2": 49.8, "lowest_plasma_frequency_eV": 1.7, "highest_plasma_frequency_eV": 2.12, "resistivity_times_mean_free_path_along_best_axis_1e-16_ohm_m2": 40.7, "resistivity_times_mean_free_path_along_worst_axis_1e-16_ohm_m2": 56.8}, "ground_state": {"method": "r²SCAN", "program": "dft", "energy_above_hull_meV_per_atom": 103, "magnetic_order": "none"}, "notes_on_the_results": {"notes": ["The plasma frequency is 2.12 eV along a, 1.75 along b and 1.70 along c, with a root mean square of 1.87. On their own k-mesh, these sums have 0.29 states per eV and atom at the Fermi level.", "The resistivity times λ is 40.7 × 10⁻¹⁶ Ω m² along a, 55.6 along b and 56.8 along c, with a harmonic mean of 49.8."]}, "run_times": {"this_property": ["r²SCAN single point with band energies (6 atoms, 7×7×7 k-mesh, bands at 99 k-points): 19 s on 4 vCPUs (Intel Xeon).", "r²SCAN single point with band energies, 6 runs (6 atoms, 7×7×7 k-mesh): from 6 s (bands at 320 k-points) to 16 s (bands at 1,728 k-points) on 16 vCPUs, summing to 71 s.", "BoltzTraP2, band interpolation and Boltzmann transport, 4 runs (6 atoms, 5 bands): from 2 s (99 irreducible k-points) to 13 s (1,728 irreducible k-points) on 4 vCPUs (AMD EPYC), summing to 22 s.", "Together these used 22 vCPU-minutes."]}}